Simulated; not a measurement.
{"formula": "La3InN", "space_group": "Pm-3m", "property": "optical response and colour of a metal", "method": {"name": "r²SCAN+rVV10", "program": "dft", "known_error": "In our tests on 21 metals, its reflectance near 633 nm missed the measured one by 4 percentage points in the median, but by 19 to 28 in copper, TiN and AuAl₂, and in an earlier test by 38 in VN."}, "notes": ["The spectrum is that of independent particles, without local fields or spin–orbit coupling. The free electrons' damping isn't calculated, but taken as 0.1 eV. The transitions between bands are smeared by 0.1 eV, and their lifetimes, which would smooth peaks and dips, are left out.", "A reflectance is a flat surface's at normal incidence, and the colour is that of its mirror reflection in daylight. They and ε are means over polarisations. The film is free-standing and has that mean ε, and the sunlight is AM1.5G. The sphere is far smaller than the wavelength, and a value for a range is a mean over photon energy. The dip is the lowest clear local minimum from 390 to 750 nm, and its place is only rough.", "r²SCAN+rVV10 misplaces the f levels of La, so the transitions from or to them are unreliable.", "The lowest plasmon is taken as the first energy at which ε₁ rises through zero with an ε₂ under 2, or under 5 if that zero is sharp. The strongest peak of energy loss can lie far higher. Over 8 eV ε₁ often grazes zero, so the plasmon can be many eV wide, and another zero could have counted. Its energy hasn't been tested against measurement."], "values": {"unscreened_plasma_energy_of_free_electrons_eV": 3.18, "lowest_plasmon_eV": 10.99, "interband_onset_eV": null, "reflectance_percent": {"450 nm": 52, "550 nm": 51, "633 nm": 57, "650 nm": 58}, "permittivity_at_633_nm": {"ε1": -4.6, "ε2": 18}, "dip_in_reflectance": {"wavelength_nm": 520, "reflectance_percent": 46}, "interband_ε2": {"0.5 eV": 1.1, "0.75 eV": 17, "1 eV": 19, "1.25 eV": 29, "1.5 eV": 37, "2 eV": 17, "3 eV": 7.0, "5 eV": 9.2}, "plasmonic_quality_−ε1/ε2_at_633_nm": 0.26, "colour_CIELAB": {"L*": 77, "a*": 6, "b*": 1, "C*": 6}, "sunlight_absorbed_by_an_opaque_piece_percent": 47, "daylight_through_a_10_nm_film_percent": 32, "absorption_of_a_small_sphere_in_water_um2_per_um3": {"400 to 700 nm": 24, "700 to 1350 nm": 3.9}, "mean_interband_ε2_from_800_to_2500_nm": 21}, "structure": {"cell": {"a": 5.118}, "sites": [["La", "3c", 0, 0.5, 0.5], ["In", "1a", 0, 0, 0], ["N", "1b", 0.5, 0.5, 0.5]], "relaxed_in": "r²SCAN+rVV10", "starting_structure": "a measured one from the Crystallography Open Database"}, "ground_state": {"method": "r²SCAN+rVV10", "program": "dft", "energy_above_hull_meV_per_atom": 0, "magnetic_order": "none"}, "notes_on_the_results": {"notes": ["The mean ε₁ first rises through zero at 0.55 eV, but with an ε₂ of 8.3 that is too damped to count as a plasmon. The lowest zero that is sharp, or has little loss, is the plasmon at 10.99 eV.", "Up to 8 eV, the mean ε₂ of the transitions between bands has local peaks of 37 at 1.5 eV and 9.3 at 4.8 eV. It is already over 1 at 0.3 eV, the lowest energy that is looked at, so no onset is given. A clear window, in which it stays under 1 just above the plasmon, is looked for only where the plasmon lies under 5 eV.", "Between 0.5 and 5 eV, a small sphere of it in water absorbs with its most prominent peak at 3.60 eV, where its cross-section for each volume is 49 μm² per μm³ and ε is −0.10 + 5.9i. The sphere's plasmon needs ε₁ near −3.5 and a small ε₂."]}, "run_times": {"this_property": ["r²SCAN+rVV10 single point with independent-particle optics (5 atoms, 500 k-points, 74 empty bands): 5.3 min on 4 vCPUs (Intel Xeon)."]}}